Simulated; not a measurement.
{"material": "amorphous Hf₅₄Sc₄₆ oxide", "nominal_atomic_percent": {"Hf": 19.49, "O": 63.9, "Sc": 16.61}, "how_its_cells_were_made": "The learned potential PET-MAD-S 1.6 cooled 6 melts of about 97 atoms (starting temperature 4100 to 4500 K) at 89 to 290 K/ps, with its pressure corrected to DFT's, to 45% of their starting temperature, and then to 300 K in a few ps. VASP, in r²SCAN+rVV10 without spin, then relaxed each glass's atoms and volume at 0 K. Springs kept the hot anions from pairing. So fast a quench leaves more disorder than a real glass has, and the composition may really crystallise or unmix.", "cell": "Number 6 of 6. One cell's values scatter about the glass's.", "atoms_in_the_cell": {"Hf": 19, "O": 62, "Sc": 16}, "structure": {"method": "A learned potential's quench, last relaxed in r²SCAN+rVV10 by our DFT code.", "cubic_cell_side_angstrom": 10.314, "positions_angstrom": {"Hf": [[5.48, 2.82, 4.26], [1.9, 7.44, 1.17], [0.18, 0.52, 7.07], [2.2, 0.67, 9.84], [1.85, 7.46, 8.2], [4.63, 6.51, 2.54], [1.75, 5.61, 3.72], [6.94, 0.87, 7.02], [9.02, 5.99, 9.26], [6.77, 8.3, 1.16], [1.56, 8.92, 4.38], [8.61, 1.69, 4.42], [1.55, 2.49, 4.79], [7.11, 5.86, 4.46], [1.52, 3.66, 8.87], [9.28, 9.07, 9.57], [3.96, 0.49, 6.2], [0.33, 0.61, 2.09], [3.7, 4.51, 6.62]], "O": [[2.0, 0.92, 6.27], [7.49, 7.77, 3.03], [0.72, 1.71, 8.69], [5.58, 9.1, 6.52], [1.71, 0.56, 3.69], [0.5, 8.76, 2.43], [3.22, 7.17, 9.83], [0.55, 7.29, 9.87], [6.01, 6.23, 1.0], [2.12, 7.88, 6.25], [3.07, 2.52, 9.39], [4.72, 8.29, 1.58], [9.95, 2.18, 5.94], [5.42, 7.23, 4.28], [6.0, 8.12, 9.44], [2.62, 9.35, 0.9], [2.66, 5.3, 8.33], [8.63, 0.29, 8.14], [7.29, 2.59, 3.16], [3.02, 5.62, 1.78], [7.75, 9.9, 0.33], [6.86, 2.51, 0.42], [5.01, 3.99, 8.09], [9.73, 4.08, 8.48], [8.49, 7.75, 8.19], [2.37, 3.67, 3.31], [1.17, 3.95, 0.49], [0.45, 4.4, 4.61], [4.72, 6.55, 7.34], [4.5, 2.15, 2.62], [2.9, 9.51, 8.46], [5.67, 4.58, 5.57], [4.47, 0.6, 0.19], [10.28, 2.36, 3.34], [5.08, 1.05, 7.79], [7.92, 0.03, 5.46], [7.16, 2.49, 5.77], [0.21, 7.09, 4.5], [0.16, 6.28, 7.46], [0.34, 10.2, 0.14], [3.77, 2.64, 5.5], [7.2, 2.47, 8.29], [8.61, 4.53, 0.41], [0.52, 5.98, 2.05], [8.59, 7.42, 0.53], [7.11, 5.63, 8.59], [5.51, 0.84, 4.96], [10.3, 9.55, 5.48], [3.58, 9.39, 4.75], [3.25, 5.72, 5.09], [5.65, 4.78, 3.13], [6.13, 10.02, 2.53], [0.38, 8.99, 7.95], [4.81, 4.06, 0.38], [2.65, 7.5, 3.22], [9.38, 2.02, 1.07], [8.37, 5.26, 3.0], [8.25, 5.04, 5.94], [2.1, 1.54, 1.35], [1.76, 3.64, 6.69], [7.62, 7.54, 5.65], [8.81, 0.26, 3.0]], "Sc": [[4.84, 5.69, 9.4], [6.56, 7.57, 7.58], [4.06, 7.59, 5.72], [8.72, 2.62, 9.63], [4.04, 0.21, 2.17], [9.96, 3.98, 1.92], [7.4, 1.06, 1.69], [3.1, 3.39, 1.43], [9.59, 7.81, 6.29], [4.26, 8.96, 9.85], [6.74, 4.31, 1.44], [6.87, 4.11, 7.16], [10.1, 4.51, 6.42], [6.56, 9.17, 4.46], [9.4, 7.22, 2.71], [5.22, 2.37, 9.45]]}}, "density": {"method": "The volume that VASP's r²SCAN+rVV10 gave after the learned potential's quench.", "known_error": "It was 4% from the measured density (root mean square) in 45 oxide glasses and dense films.", "g_per_cm3": 7.72}, "thermal_conductivity": {"method": "Calculated by the harmonic theory of Allen and Feldman, in r²SCAN+rVV10 without spin, by our plane-wave PAW DFT code. That relaxed the cell's atoms again at its volume, to 0.003 eV/Å, and found its force constants by perturbation theory, at 500 eV and Γ. They were interpolated to 4×4×4 wavevectors, with the long-ranged forces of the Born charges. A mode's diffusivity sums its couplings to the others by the heat flux, and we gave that sum's delta function a Gaussian's standard deviation of 1.2 meV, which is four spacings of the lower half of the modes. The modes have Bose–Einstein statistics, and the structure is frozen at every temperature. Anharmonicity, the long free paths of sound waves, any electrons' heat and a film's interfaces are left out.", "known_error": "It usually reads low, and it failed its check on films. For about 55 bulk oxide glasses at room temperature, it gave a median 0.8 of the measured value, and 0.65 to 1.1 for eight in ten. About a quarter of those were measured as diffusivities, which we multiplied by our own heat capacities. For 19 oxide and nitride films the median was 0.8 too, but that range was 0.5 to 1.6, and it predicted the changes between one laboratory's films no better than assuming none. In–Zn and In–Ga–Zn oxides read 0.45 to 0.75, and no oxide of Hf or Zr could be checked. Other temperatures are nearly unchecked, and the cold values can be much lower still, as Si₃N₄'s was at 100 K.", "cautions": ["Some of these results are doubtful; see the notes after them."], "at_300_k_w_per_m_k": 1.02, "along_x_y_and_z_at_300_k_w_per_m_k": [1.02, 0.983, 1.05], "by_temperature_w_per_m_k": {"100 K": 0.448, "150 K": 0.661, "200 K": 0.822, "250 K": 0.936, "300 K": 1.02, "400 K": 1.11, "500 K": 1.17, "600 K": 1.2}, "notes_on_the_results": {"cautions": ["In this cell, the Bragg reflections are near or over our limit for a glass, so there may be some crystalline order."]}}, "dielectric_response": {"method": "Perturbation theory in r²SCAN+rVV10 by our DFT code, on a shifted 2×2×2 mesh, with the ions' part from the harmonic modes at Γ. One soft mode can dominate that part in a cell.", "known_error": "These weren't themselves checked against measurements. In 356 oxide cells both constants were a median 2% above those of a method in VASP, whose static constant erred by about 25% against measured oxides. That one was 1.6 to 1.8 times too high for five of nine films with much La or Zr, and only 0.4 to 0.6 of the four highest measured constants, those of Nb₂O₅, SrTa₂O₆, LaLuO₃ and a bismuth borate.", "electronic_dielectric_constant": 4.67, "static_dielectric_constant": 24.7, "mean_born_charges_e": {"Hf": 4.98, "O": -2.53, "Sc": 3.89}}, "notes_on_the_results": {"remarks": ["2 of the 6 melts showed Bragg peaks at first, and ended amorphous only when cooled again, faster."]}, "run_times": ["r²SCAN+rVV10 relaxation, perturbation theory with a field and Allen–Feldman sums in our DFT code (97 atoms): 560 s on 16 vCPUs (AMD EPYC)."]}